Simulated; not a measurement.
{"formula": "NaSe2", "space_group": "I-42d", "property": "spin–orbit splittings at the band edges", "method": {"name": "r²SCAN with spin–orbit coupling", "program": "dft", "known_error": "In our tests on 11 semiconductors with no atom heavier than tellurium, r²SCAN's split-off energies were typically 5% under the measured ones (in Carrier and Wei, arXiv:cond-mat/0403409), while its gaps are usually too narrow, and its spin splittings have had only one test against measurement (Sakano et al., arXiv:1205.3005)."}, "notes": ["The bands, and so the gap, were made self-consistent with spin–orbit coupling, with no atom moved.", "Coordinates of k are in the reciprocal axes of the conventional cell.", "The remaining notes are on the crystal's structure and ground state.", "The gap in r²SCAN+rVV10 is typically 20 to 30% too narrow, by our tests."], "structure": {"cell": {"a": 10.165, "c": 11.973}, "sites": [["Na", "8c", 0, 0, 0.193], ["Na", "8d", 0.2513, 0.25, 0.125], ["Se", "16e", 0.0186, 0.2292, 0.9551], ["Se", "16e", 0.1204, 0.64, 0.6572]], "relaxed_in": "r²SCAN+rVV10", "starting_structure": "a measured one from the Crystallography Open Database"}, "values": {"r²SCAN_gap_without_the_coupling_eV": 1.49, "r²SCAN_gap_with_the_coupling_eV": 1.42, "valence_top_at": "near k = (0, 0, 0.5)", "conduction_bottom_at": "near k = (0.33, 0.33, 0)", "valence_spin_splitting_meV": 0, "conduction_spin_splitting_meV": 2}, "ground_state": {"method": "r²SCAN+rVV10", "program": "dft", "energy_above_hull_meV_per_atom": 1, "magnetic_order": "none"}, "notes_on_the_results": {"notes": ["Without the coupling, neither edge is a threefold level that lies clear of the other bands, so no split-off energy is given.", "Spins at the valence edge: the band's two branches lie within 1 meV of each other. The edge is a valley away from the k-points at which time reversal makes them meet, so it has no linear coefficient. Of such points the band comes nearest to the edge at the zone-boundary point k = (0.5, 0.5, 0), 52 meV lower, near which its branches part by 2αk, with α of 0.61 eV Å along [1 1 0] and next to nothing across it.", "Spins at the conduction edge: the band's two branches lie 2.3 meV apart. The edge lies 0.146 Å⁻¹ from the zone-boundary point k = (0.5, 0.5, 0), where time reversal makes them meet, and 94 meV lower than the band there. That is more than the splitting, so the edge has been moved by something else, and no linear coefficient describes it."]}, "run_times": {"this_property": ["r²SCAN single point, 2 runs (24 atoms): 18 s (16 k-points) and 36 s (4×4×4 k-mesh) on 4 vCPUs (AMD EPYC).", "r²SCAN single point with band energies, 3 runs (24 atoms, 16 k-points): from 16 s (bands at 15 k-points) to 22 s (bands at 26 k-points) on 16 vCPUs (AMD EPYC), summing to 56 s.", "r²SCAN+SOC single point with band energies (24 atoms, 16 k-points, with a search for the band edges over many further k-points): 2.0 min on 16 vCPUs (AMD EPYC).", "Together these used 50 vCPU-minutes."]}}